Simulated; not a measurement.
{"formula": "KNd(SO4)2", "space_group": "P2_1/c", "property": "Bader charges", "method": {"name": "r²SCAN, with Bader's analysis of the density", "program": "our DFT code", "known_error": "In our tests on ten compounds of lanthanides with 4f in the core, our DFT code's charge on the lanthanide was 0.03 to 0.08 e higher than VASP's, and no other element's differed by more."}, "notes": ["A Bader charge is not an oxidation state: in a salt it's usually smaller, and in an alloy it also counts how the atoms share the space.", "Our own script averages the atoms' charges, and gives any maximum of the density on a bond between two like atoms of a non-metal or metalloid to those atoms.", "The remaining notes are on the crystal's structure and ground state.", "Nd is calculated as trivalent, with its 4f electrons held in the core, so their moment and levels are left out. Its PAW file is pslibrary's, regenerated with an added f projector that was set by agreement with VASP.", "The gap in r²SCAN is usually too narrow, but the 4f levels that are left out, above all Pr's and Tb's, can really lie inside a wide gap, and make the real one narrower still."], "structure": {"cell": {"a": 8.568, "b": 7.186, "c": 10.7, "beta": 92.56}, "sites": [["K", "4e", 0.0638, 0.1469, 0.3437], ["Nd", "4e", 0.442, 0.6695, 0.6507], ["S", "4e", 0.2223, 0.6572, 0.4089], ["S", "4e", 0.3135, 0.1661, 0.6092], ["O", "4e", 0.1017, 0.5276, 0.3686], ["O", "4e", 0.1462, 0.1419, 0.6069], ["O", "4e", 0.1939, 0.7489, 0.5302], ["O", "4e", 0.2476, 0.6988, 0.8119], ["O", "4e", 0.3604, 0.1667, 0.188], ["O", "4e", 0.3709, 0.179, 0.482], ["O", "4e", 0.3756, 0.558, 0.437], ["O", "4e", 0.4004, 0.0107, 0.6767]], "relaxed_in": "r²SCAN", "starting_structure": "a measured one from the Crystallography Open Database"}, "values": {"mean_charges_e": {"K": 0.91, "Nd": 2.37, "S": 4.08, "O": -1.43}, "mean_basin_volumes_Å3": {"K": 19.3, "Nd": 15.8, "S": 3.5, "O": 15.3}}, "ground_state": {"method": "r²SCAN", "program": "our DFT code", "energy_above_hull_meV_per_atom": 0, "magnetic_order_without_4f_moments": "none"}, "run_times": {"this_property": ["Our DFT code, r²SCAN single point with Bader charges (48 atoms, 72 k-points): 52 s on 16 vCPUs (AMD EPYC)."]}}